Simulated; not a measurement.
{"material": "amorphous HfO₂", "defect": "Zr in place of Hf", "method": "These results are calculated by density functional theory, in the hybrid HSE06 unless a key names another functional. The film is modelled by 6 periodic cells, with no surface, which were chosen from 12 for a low energy and a wide gap. First the learned potential PET-MAD-S 1.6 quenched them from the melt at about 70 K/ps, with springs to keep hot anions from pairing. r²SCAN then aged each by keeping whichever of over 100 local disturbances lowered it, and r²SCAN+rVV10 relaxed it to zero stress. Plain r²SCAN then relaxed its atoms once more. Each site is a random Hf atom of a cell. The film only relaxes about the defect, and isn't melted or annealed with it, so an impurity that was there during growth may be bonded otherwise. Our plane-wave PAW DFT code relaxed each charge at fixed volume and spin, first in r²SCAN (500 eV) from distorted starts and from the neighbouring charges' structures, and then in HSE06 (450 eV) from the best of those, at Γ. Spin–orbit coupling and zero-point motion are left out. Charged cells have Kumagai and Oba's correction, and vertical levels that of Gake et al., both in our own code, with the film's dielectric constants from perturbation theory in r²SCAN, at Γ in one to three of its cells.", "known_error": "In our tests, mostly on vacancies, H and main-group guests in oxides and nitrides, a site's thermodynamic level in HSE06 moved by 0.05 eV in VASP at the same structures (root mean square), by 0.2 in a cell four times as large, and by 0.2 with 60% more starts, which moved a mean of six sites by 0.1. Most hardly moved, and a few by 1 eV or more. Those starts moved HSE06's vertical levels by 0.4 eV, and formation energies in both HSE06 and r²SCAN by 0.2, apart from two sites in Si₃N₄. Where we compared them, HSE06's gaps of such cells lay from about 1.5 eV under measured ones (SiO₂ and AlN) to about 1 over (Nb₂O₅), so whether a level near an edge is in a real film's gap isn't settled.", "check_against_measurements": "In HSE06, eleven vertical levels in amorphous oxides were 0.9 eV from measured absorption, photoemission and detrapping energies (root mean square), which misses our bar of 0.6, though an absorption also has the attraction that these leave out. The error in a change was 1.2 eV, against 2.1 for predicting none. HSE06's thermodynamic levels in two silicate glasses failed against redox potentials in melts: under 80% of pairs were in order, and changes were worse than predicting none. A melt compensates each charge and these cells don't, and the errors follow the defect's charge, by about 1 eV for each unit.", "definitions": "A level is the Fermi level at which two relaxed charges are equal in energy, whatever barrier lies between them. A vertical level keeps the atoms of its first charge, and has no attraction between electron and hole. Each method's edges are its own highest filled and lowest empty levels of the same cell with nothing added. They can be tail states, and they and the film's own traps can lie on the miscoordinated atoms that a fast quench leaves. U is the level at which a charge gains an electron less that at which it loses one. It is given only at sites where every carrier is on or beside the defect, and the spin on the Zr changes in both steps with no bond between anions made or broken, so its mean needn't be the difference of the mean levels. A carrier counts as spread if under about half of it lies in a sphere of 15 atoms' volume. So small a cell can't hold a shallow, hydrogen-like state. A state with no unpaired electron is spin-restricted. Each method has its own state of each charge, which is the lowest that it found, except that one with a spread carrier has to be 0.7 eV lower to count, and one with a carrier trapped elsewhere 0.5 eV. Charges that weren't tried can be lower, as the film itself can trap further carriers. A bond is any contact within 0.45 Å of the covalent radii's sum that no third atom bridges at over 80°. Formation energies have the Fermi level at the method's own valence edge, and exchange atoms with ω-Zr and hcp Hf. They leave out what the glass itself gained, where undoing the defect shows a gain. If the Zr held all the change, its formal valence would be the charge plus 4. An atom's spin or share is that in its Voronoi cell.", "charges_tried": ["+1", "0", "−1"], "site": "3 of 6", "place_angstrom": [10.78, 1.2, 7.3], "bonds_of_the_Hf_that_was_there_in_r2scan": "O at 2.05, O at 2.05, O at 2.09, O at 2.10, O at 2.12, O at 2.14, O at 2.28 Å", "the_host_cells_atoms_by_number_of_bonds_in_r2scan": {"Hf": {"5": 1, "6": 13, "7": 21, "8": 1}, "O": {"2": 1, "3": 49, "4": 21, "5": 1}}, "structure_before_relaxing_made_from_the_r2scan_host": {"lattice_angstrom": [[10.938, -0.028, -0.03], [-0.025, 11.198, -0.152], [-0.032, -0.155, 10.97]], "positions_angstrom": {"Hf1": [6.68, 6.66, 3.52], "Hf2": [5.98, 1.16, 1.39], "Hf3": [10.53, 9.28, 6.73], "Hf4": [8.79, 0.35, 9.76], "Hf5": [5.12, 8.15, 1.07], "Hf6": [5.06, 5.29, 9.14], "Hf7": [2.03, 9.23, 1.51], "Hf8": [0.88, 11.02, 4.26], "Hf9": [2.1, 4.07, 8.31], "Hf10": [7.64, 8.37, 9.2], "Hf11": [6.44, 10.15, 6.79], "Hf12": [2.28, 2.23, 1.56], "Hf13": [10.41, 8.07, 0.11], "Hf14": [1.04, 5.84, 5.53], "Hf15": [5.57, 2.1, 8.78], "Hf16": [10.15, 6.3, 8.27], "Hf17": [4.31, 5.18, 5.21], "Hf18": [4.87, 4.41, 1.29], "Hf19": [6.79, 6.37, 6.71], "Hf20": [10.22, 4.42, 2.96], "Hf21": [9.7, 7.99, 3.35], "Hf22": [2.2, 5.89, 10.92], "Hf23": [1.15, -0.02, 10.28], "Hf24": [4.48, 10.11, 9.85], "Hf25": [7.17, 3.62, 3.73], "Hf26": [3.73, 8.35, 4.34], "Hf27": [1.99, 2.65, 5.27], "Hf28": [8.8, 1.16, 4.87], "Hf29": [8.14, 5.59, 0.51], "Hf30": [3.17, 10.43, 6.83], "Hf31": [6.45, 10.24, 3.34], "Hf32": [9.12, 10.87, 1.59], "Hf33": [5.0, 1.33, 5.14], "Hf34": [8.44, 3.49, 8.12], "Hf35": [10.64, 3.07, 10.77], "O36": [4.13, 3.11, 4.81], "O37": [10.12, 0.3, 3.44], "O38": [2.72, 10.81, 8.86], "O39": [5.93, 8.7, 10.24], "O40": [3.45, 8.84, 10.97], "O41": [2.77, 8.72, 6.07], "O42": [6.44, 3.84, 8.11], "O43": [6.55, 6.6, 8.76], "O44": [6.88, 2.2, 5.1], "O45": [9.47, 10.98, 6.2], "O46": [2.85, 4.48, 1.15], "O47": [9.28, 4.02, 1.08], "O48": [10.67, 6.25, 3.95], "O49": [9.57, 6.83, 1.56], "O50": [7.49, 10.39, 8.51], "O51": [5.23, 0.78, 10.31], "O52": [7.72, 0.53, 11.42], "O53": [2.3, 9.81, 3.5], "O54": [0.19, 7.32, 6.65], "O55": [2.79, 6.46, 4.64], "O56": [10.61, 10.83, 8.56], "O57": [3.47, 7.97, 2.3], "O58": [5.57, 10.28, 1.34], "O59": [8.95, 9.64, -0.3], "O60": [5.37, 0.91, 7.2], "O61": [8.14, 7.46, 4.57], "O62": [7.1, 8.33, 7.02], "O63": [10.7, 9.17, 4.68], "O64": [1.09, 4.36, 10.06], "O65": [9.1, 3.02, 3.86], "O66": [0.47, 6.8, 9.77], "O67": [8.19, 9.33, 2.62], "O68": [4.89, 10.07, 5.2], "O69": [5.29, 7.09, 5.11], "O70": [1.27, 7.32, 1.15], "O71": [0.41, 4.92, 7.39], "O72": [1.51, 1.97, 10.61], "O73": [8.54, 5.43, 7.22], "O74": [4.37, 6.29, 0.14], "O75": [7.69, 0.67, 2.88], "O76": [10.01, 2.09, 9.04], "O77": [4.01, 3.38, 8.98], "O78": [9.32, 4.5, 9.63], "O79": [0.77, 4.07, 4.46], "O80": [5.13, 5.16, 3.13], "O81": [9.46, 8.28, 8.15], "O82": [4.26, 2.41, 1.27], "O83": [7.54, 1.86, 9.11], "O84": [6.68, 6.8, 1.4], "O85": [0.9, 9.48, -0.3], "O86": [7.26, 10.9, 5.1], "O87": [6.61, 5.03, 5.09], "O88": [9.15, 2.34, 6.62], "O89": [2.61, 4.49, 6.27], "O90": [5.66, 8.41, 3.12], "O91": [1.95, 1.58, 3.46], "O92": [3.05, 0.81, 5.67], "O93": [2.23, 11.33, 0.97], "O94": [5.2, 0.71, 3.31], "O95": [0.23, 1.56, 5.35], "O96": [3.02, 5.78, 8.99], "O97": [1.09, 10.68, 6.47], "O98": [4.92, 5.58, 7.08], "O99": [10.31, 0.84, 0.31], "O100": [0.56, 3.38, 1.78], "O101": [10.72, 9.29, 1.93], "O102": [6.3, 4.62, -0.23], "O103": [8.11, 5.24, 2.87], "O104": [4.79, 9.66, 7.92], "O105": [6.48, 3.09, 1.97], "O106": [8.74, 6.89, 10.13], "O107": [1.59, 2.31, 7.4], "Zr108": [10.78, 1.2, 7.3]}}, "gap_in_hse06_ev": 5.76, "gap_in_r2scan_ev": 4.62, "levels": [{"charges": "+1/0", "above_valence_edge_in_hse06_ev": 0.87, "below_conduction_edge_in_hse06_ev": 4.88, "above_valence_edge_in_r2scan_ev": 0.23, "notes_on_hse06": ["Here a carrier lies mainly on the film's atoms beyond the defect's first neighbours at charge +1, in a trap that the film has anyway or that the defect made."]}, {"charges": "0/−1", "above_valence_edge_in_hse06_ev": 5.13, "below_conduction_edge_in_hse06_ev": 0.63, "above_valence_edge_in_r2scan_ev": 4.26}], "vertical_levels": [{"from_charge": "−1", "to_charge": "0", "above_valence_edge_in_hse06_ev": 3.99, "below_conduction_edge_in_hse06_ev": 1.76}], "states_in_hse06": [{"charge": "+1", "unpaired_electrons": 1, "carriers": "some trapped elsewhere in the film", "lowest_of_the_charges_tried_at_fermi_levels": "below 0.87 eV", "formation_energy_in_r2scan_ev": -0.01, "correction_included_in_hse06_ev": 0.0, "bonds_of_the_added_Zr": "O at 2.05, O at 2.06, O at 2.11, O at 2.12, O at 2.12, O at 2.12, O at 2.31 Å", "atoms_with_most_spin": [{"atom": "O58", "spin": 0.66, "from_the_added_atom_angstrom": 7.6, "bonds": "Hf at 2.22, Hf at 2.27, Hf at 2.46, Hf at 2.50 Å"}, {"atom": "O39", "spin": 0.29, "from_the_added_atom_angstrom": 6.8, "bonds": "Hf at 2.10, Hf at 2.12, Hf at 2.13 Å"}], "other_minima": [{"uncorrected_energy_over_this_in_hse06_ev": 0.82, "unpaired_electrons": 1, "carriers": "on or beside the defect"}, {"uncorrected_energy_over_this_in_hse06_ev": 0.94, "unpaired_electrons": 1}], "unpaired_electrons_tried_in_either_method": [1], "starts": {"HSE06": 3, "r²SCAN": 8}, "largest_force_ev_per_angstrom": 0.043, "relaxed_positions_of_atoms_that_moved_over_0.15_angstrom": {"Hf31": [6.59, 10.18, 3.41], "O39": [5.98, 8.84, 10.39], "O58": [5.52, 10.25, 1.15], "O94": [5.22, 0.51, 3.22]}}, {"charge": "0", "unpaired_electrons": 0, "lowest_of_the_charges_tried_at_fermi_levels": "above 0.87 eV and below 5.13 eV", "formation_energy_in_r2scan_ev": 0.22, "bonds_of_the_added_Zr": "O at 2.05, O at 2.06, O at 2.10, O at 2.11, O at 2.12, O at 2.15, O at 2.29 Å", "unpaired_electrons_tried_in_either_method": [0], "starts": {"HSE06": 1, "r²SCAN": 8}, "largest_force_ev_per_angstrom": 0.025}, {"charge": "−1", "unpaired_electrons": 1, "carriers": "on or beside the defect", "lowest_of_the_charges_tried_at_fermi_levels": "above 5.13 eV", "formation_energy_in_r2scan_ev": 4.48, "correction_included_in_hse06_ev": 0.17, "bonds_of_the_added_Zr": "O at 2.09, O at 2.12, O at 2.15, O at 2.17, O at 2.20, O at 2.22, O at 2.26 Å", "atoms_with_most_spin": [{"atom": "Zr108", "spin": 0.42}, {"atom": "Hf23", "spin": 0.22, "from_the_added_atom_angstrom": 3.2, "bonds": "O at 1.99, O at 2.05, O at 2.09, O at 2.15, O at 2.18, O at 2.21 Å"}], "unpaired_electrons_tried_in_either_method": [1], "starts": {"HSE06": 1, "r²SCAN": 7}, "largest_force_ev_per_angstrom": 0.017, "relaxed_positions_of_atoms_that_moved_over_0.15_angstrom": {"O56": [10.47, 10.68, 8.58]}}]}